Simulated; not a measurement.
{"formula": "Li3SbO4", "space_group": "P2/c", "property": "refractive index and optical absorption", "method": {"name": "r²SCAN by independent particles, moved to HSE06's gap, without excitons, local fields, phonons or spin–orbit coupling", "program": "dft", "known_error": "In our tests on 54 crystals with direct gaps over 1.2 eV, it missed the refractive index measured below the gap by 3% on average, while Abbe numbers were about a quarter too high, and absorption near the edge was often only half the measured."}, "notes": ["If p, d or f levels of Sb form a band edge, spin–orbit coupling mixes them, which can brighten a weak or forbidden transition, though not one that parity forbids, and can shrink the spread between polarisations.", "The remaining notes are on the crystal's structure and ground state.", "The gap in r²SCAN is typically 20 to 30% too narrow, by our tests."], "structure": {"cell": {"a": 5.113, "b": 6.079, "c": 5.113, "beta": 108.54}, "sites": [["Li", "2e", 0, 0.0709, 0.25], ["Li", "2e", 0, 0.6469, 0.25], ["Li", "2f", 0.5, 0.8891, 0.25], ["Sb", "2f", 0.5, 0.3555, 0.25], ["O", "4g", 0.255, 0.1386, 0.0227], ["O", "4g", 0.2762, 0.3977, 0.5061]], "relaxed_in": "r²SCAN", "starting_structure": "a measured one from the Crystallography Open Database"}, "values": {"refractive_index_at_long_wavelengths": 1.79, "electronic_permittivity": 3.2, "refractive_index_at_589_nm": 1.81, "refractive_index_at_589_nm_by_polarisation": {"along a": 1.79, "along b": 1.82, "perpendicular to the ab plane": 1.83}, "birefringence_at_long_wavelengths": 0.037, "birefringence_at_589_nm": 0.039, "abbe_number": 48, "onset_of_direct_absorption_at_1_per_μm_eV": 5.44, "onset_above_band_gap_eV": 0.3, "onset_of_direct_absorption_at_10_per_μm_eV": 5.81, "direct_absorption_at_589_nm_per_μm": 0, "efficiency_of_an_ideal_solar_cell_0.5_μm_thick_by_direct_absorption_percent": 0.0}, "ground_state": {"method": "r²SCAN", "program": "dft", "energy_above_hull_meV_per_atom": 0, "magnetic_order": "none"}, "notes_on_the_results": {"notes": ["Every transition is moved up by 1.11 eV, which makes the least direct gap 5.25 eV, as in HSE06. The band gap in HSE06 is 5.15 eV, and without phonons nothing is absorbed between the two.", "The transition across r²SCAN's least direct gap, at Γ, is weak: its Kane energy 2|p|²/m is 0.34 eV, as a mean over polarisations. The first transition at that point whose mean Kane energy is 1 eV or more lies 0.24 eV higher.", "Some polarisation reaches 1 per μm at 5.32 eV, and at 5.49 eV all of them do, a spread of 0.17 eV. The first polarisation lies at 34° from a and the last perpendicular to the ab plane, 58° apart.", "Up to 12 eV, the mean ε₂, smoothed, has peaks of 1.6 at 7.1 eV and 4.6 at 10.6 eV.", "The onsets share the error of HSE06's gap. In our tests on crystals other than halides to which it gave 4 to 6 eV, HSE06 missed 14 measured band gaps by 0.4 eV on average, nearly always too narrow, and 28 edges of absorption by as much, either way."]}, "run_times": {"this_property": ["HSE06 single point with band energies (16 atoms, 45 k-points, bands at 8 k-points): 12 s on 16 vCPUs (AMD EPYC).", "r²SCAN single point with independent-particle optics, 2 runs (16 atoms, 120 k-points): 12 s (1 k-point for the optics, 25 empty bands) and 2.8 min (39 empty bands) on 4 vCPUs (AMD EPYC).", "Together these used 15 vCPU-minutes."]}}